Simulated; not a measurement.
{"formula": "EuSe2", "space_group": "I4/mcm", "property": "relaxed structure and ground state", "method": {"name": "B3LYP", "program": "our DFT code", "in_general": "The crystal is relaxed with density functional theory in our DFT code, a plane-wave PAW code, using B3LYP, a hybrid functional that was fitted to molecules, with a fifth of exact exchange, with spin. DFT starts from a learned potential's guess (PET-MAD or PET-OMat) where that lies near the starting structure, and from the starting structure too where the guess goes far. A few collinear magnetic orders are tried wherever a moment survives, and the relaxation keeps the starting symmetry unless such an order lowers it. All this is at 0 K, for perfectly ordered crystals, without zero-point energy, spin–orbit coupling, a Hubbard U or long-range dispersion forces. Here r²SCAN relaxes each crystal first and searches its magnetic orders. B3LYP then relaxes it again on a coarser k-mesh, and its energy is corrected to the usual mesh by the change that r²SCAN shows between the two. In HSE06, where we tested it, that leaves an error of about 2 meV per atom in an insulator, and up to 20 in a metal. Where both functionals give a crystal no moments and a gap of over 0.15 eV, and r²SCAN shows that the coarser mesh displaces its structure, that is corrected in the same way.", "caveats": ["With divalent europium a hybrid's gap can depend on the code. In HSE06, on the same structures of 18 such crystals, VASP's gap was 6 to about 75% narrower than that of our DFT code, with a median of 13%. The difference was mostly about 0.2 eV, so it matters most in narrow gaps. Our DFT code is probably nearer to HSE06's own result, since its all-electron and PAW gaps agreed within 3% in three such crystals, though no independent code has confirmed that."]}, "notes": ["Eu's 4f electrons are in the valence. Functionals often place such levels poorly, and we haven't tested B3LYP on them."], "caution": "Some of these results are doubtful; see the notes after them.", "structure": {"cell": {"a": 6.528, "c": 8.047}, "sites": [["Eu", "4a", 0, 0, 0.25], ["Se", "8h", 0.1314, 0.6314, 0]], "relaxed_in": "B3LYP", "starting_structure": "a calculated one from the Alexandria database", "before_relaxation": {"space_group": "I4/mcm", "cell": {"a": 6.371, "c": 7.768}, "sites": [["Eu", "4a", 0, 0, 0.25], ["Se", "8h", 0.1379, 0.6379, 0]]}}, "values": {"volume_Å3_per_atom": 28.58, "density_g_per_cm3": 6.0, "formation_energy_eV_per_atom": -1.496, "band_gap_eV": 1.25, "least_direct_gap_eV": 1.88, "magnetic_order": "ferromagnetic", "net_spin_moment_μB_per_formula_unit": 7.0, "largest_atomic_spin_moment_μB": 6.93}, "notes_on_the_results": {"notes": ["Relaxed EuSe₂: space group I4/mcm, 6 atoms in the primitive cell, 28.58 Å³ per atom, 6.00 g/cm³", "Neighbours: Eu has 8 Se at 3.25 Å [distorted EuSe₈ square antiprism]. Se has 1 Se at 2.43 Å and 4 Eu at 3.25 Å.", "Formation energy: −1.496 eV per atom, from distorted bcc Eu (space group Cmme, antiferromagnetic in the lowest state that our search found in B3LYP) and trigonal Se (space group P3_121).", "Magnetism: undecided, since B3LYP can't rank its best parallel and opposed orders. The results here are for the one that is ferromagnetic, with a net moment of 7.00 μB per formula unit (μ₀M = 0.952 T). The pairs that Se bridges at over 140° are Eu–Se–Eu at 6.12 Å (141°). The moments within atomic spheres, whose radii are about 0.4 of each atom's shortest bond and so grow with it, are Eu 6.93 μB. r²SCAN's lowest order has no gap, so the orders were also searched in r²SCAN with a U, and its best with opposed spins was then relaxed in B3LYP, as were parallel spins. In B3LYP it lies 0.2 meV per Eu below them, which is too little to rank them. In r²SCAN itself, the best order with opposed spins lies 1.1 meV per Eu above parallel spins.", "B3LYP began from r²SCAN's result, and ran on a coarser k-mesh. r²SCAN makes this crystal a metal, unlike B3LYP, so it can't correct the energy for that mesh, which may leave it off by a few meV per atom.", "r²SCAN had relaxed the crystal to 26.12 Å³ per atom.", "Band gap (B3LYP): 1.25 eV, indirect, from the zone-boundary point k = (0, 0, 1) to a point near k = (0.27, 0.26, 0.01). Both edges belong to the majority spin. The least direct gap within one spin is 1.88 eV, at a point near k = (0.27, 0.26, 0.01). Here k is in the reciprocal axes of the conventional cell. On this structure r²SCAN has no gap."]}, "run_times": {"this_calculation": ["The learned potential PET-OMat, first guess at the structure, which DFT may not use (6 atoms): 10 s on 4 vCPUs (AMD EPYC).", "Our DFT code, r²SCAN single point, 13 runs (spin-polarised): from 7 s (6 atoms, 192 k-points, light settings) to 22 s (12 atoms, 96 k-points, light settings) on 4 vCPUs (AMD EPYC), summing to 3.0 min.", "Our DFT code, r²SCAN single point, 5 runs (12 atoms, spin-polarised): from 12 s (256 k-points) to 27 s (288 k-points) on 16 vCPUs, summing to 93 s.", "Our DFT code, r²SCAN relaxation (6 atoms, 7×7×7 k-mesh, spin-polarised, 6 steps): 9 s on 16 vCPUs (AMD EPYC).", "Our DFT code, r²SCAN+U single point, 11 runs (spin-polarised): from 7 s (12 atoms, 36 k-points, light settings) to 16 s (12 atoms, 128 k-points) on 4 vCPUs (AMD EPYC), summing to 1.9 min.", "Our DFT code, r²SCAN+U single point (12 atoms, 64 k-points, spin-polarised, light settings): 17 s on 16 vCPUs (AMD EPYC).", "Our DFT code, B3LYP single point, 2 runs (6 atoms, spin-polarised): 46 s (5×5×5 k-mesh) and 53 s (128 k-points) on 16 vCPUs (Intel Xeon).", "Our DFT code, B3LYP single point, 2 runs (12 atoms, 64 k-points, spin-polarised): 39 to 77 s each on 32 vCPUs.", "Our DFT code, PBEsol+U single point, 6 runs (spin-polarised): from 4 s (6 atoms, 16 k-points) to 6 s (12 atoms, 8 k-points) on 4 vCPUs (AMD EPYC), summing to 31 s.", "Our DFT code, PBEsol+U search for the lowest filling of the orbitals, 3 runs (spin-polarised, light settings): from 6 s (6 atoms, 16 k-points) to 15 s (12 atoms, 8 k-points) on 4 vCPUs (AMD EPYC), summing to 33 s.", "Our DFT code, B3LYP single point (6 atoms, 128 k-points, spin-polarised): 2.3 min on 16 vCPUs (Intel Xeon).", "Our DFT code, B3LYP single point, 2 runs (12 atoms, 64 k-points, spin-polarised): 2.7 to 4.5 min each on 32 vCPUs (AMD EPYC).", "Our DFT code, B3LYP relaxation, 2 runs (12 atoms, 64 k-points, spin-polarised, 6 steps): 2.6 to 3.0 min each on 32 vCPUs (AMD EPYC).", "Our DFT code, B3LYP relaxation (6 atoms, 128 k-points, spin-polarised, 6 steps): 2.2 min on 16 vCPUs (AMD EPYC).", "Our DFT code, r²SCAN single point with band energies, 2 runs (6 atoms, 8×8×8 k-mesh, spin-polarised): 15 s (bands at 114 k-points) and 26 s (bands at 425 k-points) on 16 vCPUs (Intel Xeon).", "Our DFT code, r²SCAN single point with band energies, 4 runs (6 atoms, 8×8×8 k-mesh, spin-polarised): from 14 s (bands at 15 k-points) to 16 s (bands at 30 k-points) on 4 vCPUs (AMD EPYC), summing to 59 s.", "Our DFT code, B3LYP single point with band energies (6 atoms, 5×5×5 k-mesh, bands at 4 k-points, spin-polarised): 74 s on 16 vCPUs (Intel Xeon).", "Together these used 11 vCPU-hours."]}}